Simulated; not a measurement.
{"material": "amorphous Zr₁O₁.₂₂N₀.₅₂ on Si", "family": "amorphous insulators on silicon, germanium and other cubic channels", "design": {"channel": "Si", "host": "Zr", "guest": null, "share": 0.2, "nitrogen": 0.3}, "what": "one periodic stack of amorphous Zr₁O₁.₂₂N₀.₅₂ and Si(001), with two interfaces", "formula": "Zr42N26O61Si88", "method": "A stack is periodic, with two abrupt interfaces on Si(001), and has no native oxide, interlayer, hydrogen or fixed charge. The insulator has just enough extra anions to take the electrons of the faces' cut bonds. The insulator was melted and quenched between the faces by the learned potential PET-MAD, with every mass set to 25 u, under restraints that keep the channel whole, its back bonds free of anions, the anions apart and the film unpolarised. Then r²SCAN relaxed it for up to about eight steps at one k-point, with the channel's inner planes held, and lined up the two sides by the potentials at their atoms. The insulator's edges are medians over 6 cells of the glass alone, which PET-MAD quenched and r²SCAN relaxed. They are from PBE0 with 1/ε∞ of exact exchange, in one snapshot of PET-MAD's zero-point and 300 K vibrations. The channel's edges are HSE06's at r²SCAN's lattice, with the valence edge raised as spin–orbit coupling raises r²SCAN's. The code is our DFT code, but for the channel's lattice and spin–orbit shift and the glass's ε∞, which are VASP's.", "check_against_measurements": {"summary": "This method failed its check, against internal photoemission from one group on 12 channels and photoemission from seven groups on silicon. Between channels, a change in the insulator's conduction edge over the channel's valence edge was 0.68 eV off (root mean square), where 0.5 was allowed and predicting no change gives 0.70. A change of insulator was 0.69 eV off for electrons, against 0.64, and 0.87 for holes, against 0.92. Without silica, both were about twice as far off as predicting no change. Against internal photoemission, the conduction edges of insulators other than silica lay 0.5 eV too low on silicon, on average, and 0.5 eV too high on germanium. Barriers for holes were 0.7 eV too high on average, and Al₂O₃'s and HfO₂'s on silicon 0.9 to 2.3 eV too high. Nine of the alloy channels weren't compared, SiGe among them. The channel's gap, which the barrier for electrons subtracts, is unchecked, as are the density, the permittivity and the bonds.", "properties": {}}, "caveats": ["The potential feels no long-range field, and it sets where the ions near the interface end up, and so the interface's dipole. Melting eight pairs again in r²SCAN moved their mean barriers by up to 0.7 eV, and the standard errors leave that out.", "A stack has a gap if r²SCAN gives it over 0.3 eV at its one k-point. The others are averaged in, and the mean is unsound if they are the majority.", "By our own rule, a cell is partly crystallised if its cations' strongest Bragg peak is over half a perfect crystal's. Glassy ones have 0.15 to 0.4 of it, and some lie between.", "The hybrid's gaps of these glasses can miss those of real films by about 2 eV either way. Silica's is 9.9 eV against a measured 8.9 (Afanas'ev and Stesmans, 2000)."], "why_null": "On silicon, melts by this potential put the conduction edges of Al₂O₃, AlN and ZrO₂ 0.9 to 1.7 eV below those from internal photoemission, so such melts' barriers are left null where the cations are mostly Al or mostly Zr.", "against_photoemission": "This very pair wasn't compared. In the check's ZrO₂ on Si, the insulator's conduction edge over the channel's valence edge is 0.57 eV below the median of 3 series of measurements (whose values span 1.0 eV), and the barrier for holes is 0.30 eV above the median of 3 series of measurements (whose values span 0.6 eV). Nitrogen moves the valence edge, and this design may miss by another amount.", "this_stack": {"electron_barrier_ev": null, "hole_barrier_ev": null, "r2scan_gap_at_one_k_point_ev": 1.182}, "mean_of_all_stacks": {"electron_barrier_ev": null, "hole_barrier_ev": null, "percent_with_a_gap": 90.0}, "partly_crystallised": false, "strongest_bragg_peak_of_the_cations": 0.233, "mean_atom_of_the_channel_faces": {"bonds_to_insulator_anions": 2.0, "bonds_to_insulator_cations": 0.062, "bonds_along_the_face": 0.0, "share_with_under_four_bonds": 0.0}, "largest_force_left_ev_angstrom": 0.117, "quench_ps": 13.8, "structure_from_learned_potential": {"lattice_angstrom": [[10.88, 0.0, 0.0], [0.0, 10.88, 0.0], [0.0, 0.0, 29.871]], "sites_fractional": [["Si", 0.0245, 0.0256, 0.454], ["Si", 0.2272, 0.2349, 0.4521], ["Si", 0.0157, 0.5176, 0.4521], ["Si", 0.2135, 0.7313, 0.4554], ["Si", 0.5361, 0.0153, 0.4509], ["Si", 0.7358, 0.2305, 0.4656], ["Si", 0.5257, 0.5184, 0.4569], ["Si", 0.7259, 0.7378, 0.4558], ["Si", 0.1241, 0.3774, 0.4069], ["Si", 0.3777, 0.1256, 0.4104], ["Si", 0.1196, 0.8759, 0.4075], ["Si", 0.372, 0.6251, 0.4146], ["Si", 0.6342, 0.3735, 0.4142], ["Si", 0.8777, 0.1357, 0.4132], ["Si", 0.632, 0.8744, 0.4052], ["Si", 0.8732, 0.6301, 0.4108], ["Si", 0.9977, 0.2525, 0.3637], ["Si", 0.2519, 0.9994, 0.3643], ["Si", 0.9963, 0.7506, 0.3635], ["Si", 0.2547, 0.5021, 0.3647], ["Si", 0.5056, 0.2537, 0.3661], ["Si", 0.7587, 0.0061, 0.3645], ["Si", 0.4951, 0.7483, 0.3652], ["Si", 0.7513, 0.4995, 0.3656], ["Si", 0.125, 0.125, 0.3187], ["Si", 0.375, 0.375, 0.3187], ["Si", 0.125, 0.625, 0.3187], ["Si", 0.375, 0.875, 0.3187], ["Si", 0.625, 0.125, 0.3187], ["Si", 0.875, 0.375, 0.3187], ["Si", 0.625, 0.625, 0.3187], ["Si", 0.875, 0.875, 0.3187], ["Si", 0.0, 0.0, 0.2732], ["Si", 0.25, 0.25, 0.2732], ["Si", 0.0, 0.5, 0.2732], ["Si", 0.25, 0.75, 0.2732], ["Si", 0.5, 0.0, 0.2732], ["Si", 0.75, 0.25, 0.2732], ["Si", 0.5, 0.5, 0.2732], ["Si", 0.75, 0.75, 0.2732], ["Si", 0.125, 0.375, 0.2276], ["Si", 0.375, 0.125, 0.2276], ["Si", 0.125, 0.875, 0.2276], ["Si", 0.375, 0.625, 0.2276], ["Si", 0.625, 0.375, 0.2276], ["Si", 0.875, 0.125, 0.2276], ["Si", 0.625, 0.875, 0.2276], ["Si", 0.875, 0.625, 0.2276], ["Si", 0.0, 0.25, 0.1821], ["Si", 0.25, 0.0, 0.1821], ["Si", 0.0, 0.75, 0.1821], ["Si", 0.25, 0.5, 0.1821], ["Si", 0.5, 0.25, 0.1821], ["Si", 0.75, 0.0, 0.1821], ["Si", 0.5, 0.75, 0.1821], ["Si", 0.75, 0.5, 0.1821], ["Si", 0.125, 0.125, 0.1366], ["Si", 0.375, 0.375, 0.1366], ["Si", 0.125, 0.625, 0.1366], ["Si", 0.375, 0.875, 0.1366], ["Si", 0.625, 0.125, 0.1366], ["Si", 0.875, 0.375, 0.1366], ["Si", 0.625, 0.625, 0.1366], ["Si", 0.875, 0.875, 0.1366], ["Si", 0.0007, 0.9973, 0.0888], ["Si", 0.2518, 0.2496, 0.09], ["Si", 0.0016, 0.5016, 0.0924], ["Si", 0.2518, 0.7477, 0.0875], ["Si", 0.4996, 0.9994, 0.09], ["Si", 0.7531, 0.244, 0.0923], ["Si", 0.496, 0.502, 0.0896], ["Si", 0.7491, 0.7536, 0.0901], ["Si", 0.1263, 0.3781, 0.0468], ["Si", 0.3702, 0.1198, 0.0431], ["Si", 0.1227, 0.8737, 0.0408], ["Si", 0.3765, 0.6195, 0.0383], ["Si", 0.6271, 0.371, 0.0498], ["Si", 0.8713, 0.1188, 0.0434], ["Si", 0.6243, 0.8755, 0.0426], ["Si", 0.8813, 0.6308, 0.0475], ["Si", 0.9778, 0.2736, 0.0056], ["Si", 0.267, 0.9766, 0.9935], ["Si", 0.0151, 0.7295, 0.9955], ["Si", 0.2237, 0.5103, 0.9942], ["Si", 0.5213, 0.2299, 0.0046], ["Si", 0.7302, 0.0138, 0.9941], ["Si", 0.484, 0.7729, 0.9947], ["Si", 0.7732, 0.4817, 0.009], ["N", 0.0238, 0.4606, 0.8779], ["O", 0.522, 0.292, 0.8007], ["Zr", 0.482, 0.7528, 0.8784], ["O", 0.5652, 0.4834, 0.7547], ["Zr", 0.2932, 0.9872, 0.4997], ["Zr", 0.7357, 0.4891, 0.9004], ["N", 0.475, 0.6681, 0.8075], ["O", 0.8424, 0.6422, 0.8816], ["N", 0.2431, 0.6053, 0.6673], ["O", 0.6577, 0.9825, 0.6826], ["Zr", 0.1471, 0.54, 0.7202], ["Zr", 0.0285, 0.8288, 0.7905], ["N", 0.3015, 0.0643, 0.5593], ["Zr", 0.0505, 0.2831, 0.8968], ["Zr", 0.5439, 0.4834, 0.8263], ["O", 0.0928, 0.3839, 0.6812], ["Zr", 0.2842, 0.6148, 0.8175], ["Zr", 0.2763, 0.0356, 0.8767], ["O", 0.1807, 0.9339, 0.8278], ["Zr", 0.3811, 0.681, 0.6198], ["O", 0.0155, 0.4721, 0.7697], ["Zr", 0.7268, 0.4135, 0.6526], ["Zr", 0.3377, 0.9999, 0.6225], ["N", 0.3575, 0.102, 0.7802], ["N", 0.1204, 0.6242, 0.9765], ["Zr", 0.5234, 0.0957, 0.8173], ["O", 0.6352, 0.1382, 0.7564], ["N", 0.8387, 0.2943, 0.6168], ["O", 0.0865, 0.6744, 0.8264], ["Zr", 0.8604, 0.9161, 0.5506], ["Zr", 0.9067, 0.386, 0.552], ["O", 0.4508, 0.1589, 0.8796], ["O", 0.2462, 0.6048, 0.5782], ["Zr", 0.6977, 0.8216, 0.789], ["N", 0.3013, 0.6833, 0.881], ["O", 0.9445, 0.4367, 0.4892], ["O", 0.4949, 0.5123, 0.6306], ["Zr", 0.6822, 0.3255, 0.7542], ["O", 0.6302, 0.1315, 0.9806], ["O", 0.6581, 0.7212, 0.7326], ["N", 0.2404, 0.8119, 0.5054], ["Zr", 0.8645, 0.6508, 0.7136], ["N", 0.3689, 0.246, 0.709], ["Zr", 0.9928, 0.1788, 0.6274], ["O", 0.4802, 0.2835, 0.9561], ["O", 0.7631, 0.5172, 0.5761], ["O", 0.8884, 0.055, 0.597], ["O", 0.6712, 0.8258, 0.8554], ["O", 0.9488, 0.7841, 0.9507], ["O", 0.9514, 0.97, 0.4971], ["O", 0.7408, 0.8049, 0.5052], ["O", 0.304, 0.4925, 0.7541], ["O", 0.8778, 0.3815, 0.9934], ["O", 0.6273, 0.1227, 0.4684], ["Zr", 0.58, 0.8419, 0.5501], ["Zr", 0.2366, 0.2475, 0.5567], ["Zr", 0.2009, 0.8018, 0.698], ["O", 0.7326, 0.6107, 0.658], ["O", 0.3408, 0.9748, 0.6993], ["O", 0.7611, 0.9668, 0.9434], ["Zr", 0.1486, 0.4741, 0.6201], ["O", 0.1826, 0.1078, 0.6447], ["Zr", 0.3402, 0.907, 0.7873], ["O", 0.6225, 0.6325, 0.4678], ["O", 0.3735, 0.8732, 0.9902], ["O", 0.5066, 0.6697, 0.5633], ["N", 0.2969, 0.7394, 0.7532], ["O", 0.6102, 0.3025, 0.6898], ["Zr", 0.4973, 0.0904, 0.7115], ["O", 0.1502, 0.252, 0.7598], ["N", 0.8471, 0.8194, 0.6783], ["Zr", 0.8765, 0.6603, 0.6085], ["N", 0.352, 0.4392, 0.8392], ["N", 0.4208, 0.9316, 0.8516], ["O", 0.8587, 0.6999, 0.7856], ["N", 0.0647, 0.2977, 0.5767], ["Zr", 0.3681, 0.3421, 0.8989], ["O", 0.239, 0.0094, 0.9409], ["Zr", 0.8393, 0.9916, 0.7048], ["O", 0.2828, 0.3061, 0.4955], ["Zr", 0.827, 0.8252, 0.9008], ["O", 0.7512, 0.4592, 0.8242], ["N", 0.5889, 0.3154, 0.5962], ["O", 0.9886, 0.1557, 0.856], ["Zr", 0.4688, 0.6377, 0.7379], ["N", 0.9792, 0.7898, 0.5733], ["O", 0.5705, 0.3694, 0.886], ["Zr", 0.7129, 0.1821, 0.5785], ["O", 0.4786, 0.7316, 0.6777], ["N", 0.8447, 0.9476, 0.7713], ["O", 0.2542, 0.8306, 0.6305], ["O", 0.6925, 0.1084, 0.8551], ["O", 0.5402, 0.9301, 0.7719], ["N", 0.8172, 0.417, 0.7143], ["Zr", 0.5747, 0.4876, 0.5658], ["N", 0.2977, 0.3593, 0.6054], ["Zr", 0.6348, 0.2084, 0.9117], ["Zr", 0.9695, 0.3084, 0.7332], ["O", 0.4847, 0.937, 0.4956], ["O", 0.2244, 0.2249, 0.8801], ["O", 0.8485, 0.2352, 0.7798], ["O", 0.676, 0.004, 0.5567], ["O", 0.1305, 0.9454, 0.7409], ["N", 0.7762, 0.2599, 0.5205], ["O", 0.0339, 0.2243, 0.9588], ["O", 0.714, 0.5367, 0.9635], ["O", 0.9732, 0.5857, 0.6593], ["Zr", 0.1521, 0.5874, 0.9094], ["N", 0.1075, 0.6266, 0.4766], ["O", 0.486, 0.8716, 0.6078], ["O", 0.7858, 0.3033, 0.9114], ["O", 0.4711, 0.1211, 0.6422], ["N", 0.1501, 0.1076, 0.4737], ["N", 0.9722, 0.1384, 0.6965], ["Zr", 0.1952, 0.1158, 0.7146], ["O", 0.5339, 0.7587, 0.9441], ["O", 0.5017, 0.457, 0.5057], ["N", 0.0517, 0.7135, 0.7301], ["O", 0.0106, 0.545, 0.5737], ["O", 0.5907, 0.5928, 0.88], ["N", 0.2545, 0.4483, 0.9407], ["Zr", 0.8538, 0.0872, 0.8228], ["Zr", 0.4442, 0.3205, 0.6454], ["Zr", 0.1196, 0.6965, 0.5427], ["O", 0.7257, 0.7918, 0.5951], ["Zr", 0.9314, 0.546, 0.8254], ["O", 0.9201, 0.9042, 0.8527], ["Zr", 0.6529, 0.8016, 0.6611], ["Zr", 0.3351, 0.3034, 0.7744]]}, "structure_after_r2scan": {"lattice_angstrom": [[10.88, 0.0, 0.0], [0.0, 10.88, 0.0], [0.0, 0.0, 29.871]], "sites_fractional": [["Si", 0.0207, 0.0254, 0.4551], ["Si", 0.2254, 0.2338, 0.4519], ["Si", 0.0144, 0.5149, 0.4524], ["Si", 0.2124, 0.728, 0.4567], ["Si", 0.5308, 0.0144, 0.4509], ["Si", 0.7298, 0.2289, 0.4648], ["Si", 0.5224, 0.5171, 0.456], ["Si", 0.7209, 0.7365, 0.456], ["Si", 0.1229, 0.3764, 0.4069], ["Si", 0.3751, 0.1248, 0.4103], ["Si", 0.1181, 0.8749, 0.4091], ["Si", 0.3697, 0.6245, 0.4148], ["Si", 0.6313, 0.3729, 0.4138], ["Si", 0.8751, 0.1347, 0.4137], ["Si", 0.6295, 0.8742, 0.4056], ["Si", 0.8714, 0.6286, 0.412], ["Si", 0.9964, 0.2512, 0.3637], ["Si", 0.2498, 0.9977, 0.3645], ["Si", 0.9952, 0.7492, 0.364], ["Si", 0.2534, 0.501, 0.3644], ["Si", 0.5042, 0.2523, 0.3657], ["Si", 0.7575, 0.005, 0.3645], ["Si", 0.4942, 0.7473, 0.3649], ["Si", 0.7504, 0.4993, 0.3654], ["Si", 0.125, 0.125, 0.3187], ["Si", 0.375, 0.375, 0.3187], ["Si", 0.125, 0.625, 0.3187], ["Si", 0.375, 0.875, 0.3187], ["Si", 0.625, 0.125, 0.3187], ["Si", 0.875, 0.375, 0.3187], ["Si", 0.625, 0.625, 0.3187], ["Si", 0.875, 0.875, 0.3187], ["Si", 0.0, 0.0, 0.2732], ["Si", 0.25, 0.25, 0.2732], ["Si", 0.0, 0.5, 0.2732], ["Si", 0.25, 0.75, 0.2732], ["Si", 0.5, 0.0, 0.2732], ["Si", 0.75, 0.25, 0.2732], ["Si", 0.5, 0.5, 0.2732], ["Si", 0.75, 0.75, 0.2732], ["Si", 0.125, 0.375, 0.2276], ["Si", 0.375, 0.125, 0.2276], ["Si", 0.125, 0.875, 0.2276], ["Si", 0.375, 0.625, 0.2276], ["Si", 0.625, 0.375, 0.2276], ["Si", 0.875, 0.125, 0.2276], ["Si", 0.625, 0.875, 0.2276], ["Si", 0.875, 0.625, 0.2276], ["Si", 0.0, 0.25, 0.1821], ["Si", 0.25, 0.0, 0.1821], ["Si", 0.0, 0.75, 0.1821], ["Si", 0.25, 0.5, 0.1821], ["Si", 0.5, 0.25, 0.1821], ["Si", 0.75, 0.0, 0.1821], ["Si", 0.5, 0.75, 0.1821], ["Si", 0.75, 0.5, 0.1821], ["Si", 0.125, 0.125, 0.1366], ["Si", 0.375, 0.375, 0.1366], ["Si", 0.125, 0.625, 0.1366], ["Si", 0.375, 0.875, 0.1366], ["Si", 0.625, 0.125, 0.1366], ["Si", 0.875, 0.375, 0.1366], ["Si", 0.625, 0.625, 0.1366], ["Si", 0.875, 0.875, 0.1366], ["Si", 0.0001, 0.9979, 0.0894], ["Si", 0.2514, 0.2493, 0.0907], ["Si", 0.0018, 0.5012, 0.0926], ["Si", 0.2514, 0.7471, 0.0878], ["Si", 0.4994, 0.9989, 0.0905], ["Si", 0.7523, 0.2441, 0.0926], ["Si", 0.4968, 0.5014, 0.0901], ["Si", 0.7494, 0.7529, 0.0908], ["Si", 0.1256, 0.3758, 0.0473], ["Si", 0.369, 0.1196, 0.0439], ["Si", 0.1203, 0.8732, 0.0418], ["Si", 0.3753, 0.6169, 0.0388], ["Si", 0.6263, 0.3708, 0.0498], ["Si", 0.8702, 0.1185, 0.0439], ["Si", 0.6233, 0.8736, 0.0435], ["Si", 0.8803, 0.6303, 0.048], ["Si", 0.9763, 0.2731, 0.0064], ["Si", 0.266, 0.9754, 0.9961], ["Si", 0.0149, 0.7279, 0.9967], ["Si", 0.2213, 0.5086, 0.9953], ["Si", 0.5196, 0.2292, 0.0059], ["Si", 0.7272, 0.0133, 0.9963], ["Si", 0.4818, 0.7714, 0.9966], ["Si", 0.7731, 0.4811, 0.0097], ["N", 0.0228, 0.4623, 0.878], ["O", 0.5198, 0.2882, 0.8019], ["Zr", 0.4775, 0.7514, 0.88], ["O", 0.554, 0.4784, 0.7553], ["Zr", 0.2848, 0.9829, 0.4993], ["Zr", 0.7304, 0.4889, 0.902], ["N", 0.4708, 0.6615, 0.8097], ["O", 0.8387, 0.6401, 0.8829], ["N", 0.2393, 0.6013, 0.6691], ["O", 0.6433, 0.9824, 0.6823], ["Zr", 0.1345, 0.533, 0.7188], ["Zr", 0.0218, 0.8273, 0.7916], ["N", 0.2904, 0.0609, 0.5592], ["Zr", 0.0494, 0.285, 0.8982], ["Zr", 0.541, 0.4812, 0.8276], ["O", 0.0808, 0.3805, 0.6799], ["Zr", 0.2816, 0.6121, 0.8178], ["Zr", 0.2693, 0.0332, 0.879], ["O", 0.1725, 0.9324, 0.8304], ["Zr", 0.3749, 0.6773, 0.62], ["O", 0.0021, 0.4704, 0.7695], ["Zr", 0.7192, 0.4124, 0.6529], ["Zr", 0.3275, 0.9969, 0.6223], ["N", 0.3521, 0.1033, 0.7812], ["N", 0.1206, 0.6236, 0.9781], ["Zr", 0.5181, 0.0932, 0.8182], ["O", 0.6276, 0.1332, 0.7547], ["N", 0.8294, 0.291, 0.617], ["O", 0.081, 0.6747, 0.8267], ["Zr", 0.8527, 0.9149, 0.5507], ["Zr", 0.8997, 0.3845, 0.5512], ["O", 0.4477, 0.1574, 0.881], ["O", 0.2373, 0.6011, 0.58], ["Zr", 0.6906, 0.8206, 0.7913], ["N", 0.2974, 0.6799, 0.8817], ["O", 0.9468, 0.4302, 0.4897], ["O", 0.487, 0.5076, 0.6302], ["Zr", 0.6706, 0.3203, 0.7533], ["O", 0.627, 0.1302, 0.9824], ["O", 0.6477, 0.7186, 0.7349], ["N", 0.2384, 0.8068, 0.5073], ["Zr", 0.8591, 0.6557, 0.7139], ["N", 0.3629, 0.2472, 0.7093], ["Zr", 0.9843, 0.1769, 0.6287], ["O", 0.4775, 0.283, 0.9574], ["O", 0.7551, 0.5138, 0.5767], ["O", 0.8834, 0.054, 0.5964], ["O", 0.6656, 0.8239, 0.8573], ["O", 0.9489, 0.7804, 0.9513], ["O", 0.9483, 0.9691, 0.4985], ["O", 0.7348, 0.8034, 0.5057], ["O", 0.2837, 0.4905, 0.7566], ["O", 0.879, 0.3831, 0.9936], ["O", 0.6213, 0.1216, 0.4693], ["Zr", 0.5712, 0.8397, 0.5498], ["Zr", 0.2258, 0.2429, 0.5549], ["Zr", 0.2003, 0.7962, 0.6997], ["O", 0.7268, 0.6131, 0.659], ["O", 0.3322, 0.9744, 0.7002], ["O", 0.7593, 0.9636, 0.946], ["Zr", 0.1406, 0.4655, 0.6186], ["O", 0.1725, 0.1033, 0.6461], ["Zr", 0.3288, 0.9105, 0.7888], ["O", 0.6193, 0.6299, 0.4687], ["O", 0.3713, 0.8715, 0.9919], ["O", 0.5004, 0.6665, 0.5635], ["N", 0.301, 0.7421, 0.7546], ["O", 0.601, 0.3012, 0.6892], ["Zr", 0.4856, 0.0904, 0.711], ["O", 0.1427, 0.2506, 0.7594], ["N", 0.8343, 0.8252, 0.6835], ["Zr", 0.8679, 0.6557, 0.6079], ["N", 0.3502, 0.4357, 0.8394], ["N", 0.4137, 0.9318, 0.8528], ["O", 0.854, 0.7013, 0.7865], ["N", 0.0564, 0.2976, 0.5782], ["Zr", 0.3647, 0.3406, 0.9001], ["O", 0.2353, 0.0088, 0.9436], ["Zr", 0.8218, 0.9989, 0.7086], ["O", 0.2787, 0.3068, 0.4957], ["Zr", 0.8235, 0.8229, 0.9031], ["O", 0.747, 0.4603, 0.8258], ["N", 0.5808, 0.3126, 0.5959], ["O", 0.9863, 0.1617, 0.8562], ["Zr", 0.4689, 0.6388, 0.7387], ["N", 0.97, 0.7857, 0.5736], ["O", 0.5654, 0.3689, 0.8874], ["Zr", 0.7055, 0.1801, 0.5775], ["O", 0.473, 0.7297, 0.6775], ["N", 0.8373, 0.9476, 0.7743], ["O", 0.2477, 0.8268, 0.6319], ["O", 0.687, 0.107, 0.8562], ["O", 0.5347, 0.9268, 0.7755], ["N", 0.8073, 0.4117, 0.7144], ["Zr", 0.5673, 0.4837, 0.5645], ["N", 0.2885, 0.3529, 0.604], ["Zr", 0.6288, 0.2072, 0.9126], ["Zr", 0.9588, 0.3048, 0.735], ["O", 0.4776, 0.9359, 0.4953], ["O", 0.2218, 0.2229, 0.882], ["O", 0.838, 0.2296, 0.7799], ["O", 0.6684, 0.0012, 0.5576], ["O", 0.13, 0.9422, 0.744], ["N", 0.7679, 0.2609, 0.5199], ["O", 0.031, 0.2227, 0.9595], ["O", 0.7129, 0.5393, 0.9649], ["O", 0.9649, 0.5875, 0.6601], ["Zr", 0.1467, 0.5882, 0.9104], ["N", 0.1053, 0.6242, 0.4773], ["O", 0.4755, 0.8694, 0.6069], ["O", 0.7798, 0.3035, 0.9124], ["O", 0.4586, 0.1199, 0.6416], ["N", 0.1443, 0.1106, 0.475], ["N", 0.9656, 0.1338, 0.6982], ["Zr", 0.1831, 0.1114, 0.7155], ["O", 0.5298, 0.7571, 0.9456], ["O", 0.4962, 0.4539, 0.5045], ["N", 0.0484, 0.7121, 0.7312], ["O", 0.0017, 0.5422, 0.5741], ["O", 0.5851, 0.5912, 0.8821], ["N", 0.2476, 0.4457, 0.9415], ["Zr", 0.8504, 0.0856, 0.8259], ["Zr", 0.4351, 0.3169, 0.6441], ["Zr", 0.1131, 0.6943, 0.5433], ["O", 0.719, 0.7909, 0.5959], ["Zr", 0.9252, 0.5459, 0.8261], ["O", 0.9147, 0.9064, 0.8556], ["Zr", 0.6456, 0.8022, 0.6612], ["Zr", 0.3291, 0.3031, 0.7745]]}, "definitions": "The barrier for holes is the channel's valence edge less the insulator's, and that for electrons is the insulator's conduction edge less the channel's. By our own rule, the glass's valence edge passes over one filled level for every 20 anions, which in oxides usually puts it 0.2 to 0.7 eV under the highest, and with nitrogen can put it further. Its conduction edge passes over up to as many empty levels that are spread over fewer than ten atoms.", "run_times": ["r²SCAN and HSE06 on the channel's crystal in our DFT code (8 atoms): 26 s on 16 vCPUs (Intel Xeon).", "melt, quench and vibrations of the glass with PET-MAD, 6 runs (104 atoms): 971 to 1,063 s each on 4 vCPUs (Intel Xeon).", "r²SCAN relaxation of the glass in our DFT code, 6 runs (104 atoms): 170 to 737 s each on 16 vCPUs (AMD EPYC, Intel Xeon).", "levels of the glass in our DFT code, once with HSE06 and twice with dielectric-dependent PBE0, 6 runs (104 atoms): 196 to 288 s each on 16 vCPUs (AMD EPYC).", "melt and quench of the insulator on the channel with PET-MAD, 10 runs (217 atoms): 793 to 1,263 s each on 16 vCPUs (AMD EPYC, Intel Xeon).", "r²SCAN relaxation of the stack in our DFT code, 10 runs (217 atoms): 101 to 197 s each on 16 vCPUs (AMD EPYC, Intel Xeon)."]}